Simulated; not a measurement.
{"formula": "Ni3GeSe2S2", "space_group": "C2", "property": "refractive index and optical absorption", "method": {"name": "r²SCAN by independent particles, moved to HSE06's gap, without excitons, local fields, phonons or spin–orbit coupling", "program": "dft", "known_error": "Our tests don't cover a spectrum that fails its checks."}, "notes": ["HSE06 can open a false gap in a magnetic chalcogenide, pnictide or intermetallic compound of V, Cr, Fe, Co or Ni that is really a metal, or make a real gap far too wide: in one of our tests three times the measured one.", "The remaining notes are on the crystal's structure and ground state.", "r²SCAN's large moments can open a gap in a chalcogenide or pnictide of Fe, Co or Ni that is really a metal, as FeSe is, though a real gap may also be over twice as wide.", "r²SCAN can choose the wrong magnetic order, or give one to a crystal that really has none."], "caution": "Some of these results are doubtful; see the notes after them.", "structure": {"cell": {"a": 11.891, "b": 5.171, "c": 5.372, "beta": 115.61}, "sites": [["Ni", "2a", 0, 0, 0], ["Ni", "4c", 0.2483, 0.4447, 0.2158], ["Ge", "2b", 0, 0.4591, 0.5], ["Se", "4c", 0.1311, 0.7249, 0.3631], ["S", "4c", 0.1257, 0.2086, 0.8657]], "relaxed_in": "r²SCAN", "starting_structure": "a calculated one from the Open Quantum Materials Database"}, "values": {"refractive_index_at_589_nm": null, "onset_of_direct_absorption_at_1_per_μm_eV": null}, "ground_state": {"method": "r²SCAN", "program": "dft", "energy_above_hull_meV_per_atom": 84, "magnetic_order": "antiferromagnetic"}, "notes_on_the_results": {"notes": ["The unshifted direct gap is under 0.15 eV. The dipoles grow as one over that gap, and a shift doesn't shrink them, so the absorption near the edge can be far too high. So none of the figures in these notes is given as a value.", "Optical spectrum by independent particles, in the DFT code with r²SCAN, without excitons, local fields, phonons or spin–orbit coupling. Every transition is moved up by 0.79 eV, which makes the least direct gap 0.90 eV, as in HSE06. The band gap in HSE06 is 0.86 eV, and without phonons nothing is absorbed between the two.", "The transition across r²SCAN's least direct gap is weak: its Kane energy 2|p|²/m is 0.13 eV, as a mean over polarisations. No transition at that point up to 3.0 eV higher has a mean Kane energy of 1 eV. But absorption is strong just above that gap, from transitions at other k-points, so this one doesn't describe the edge, which is given no Kane energy.", "Averaged over polarisations, absorption reaches 1 per μm (10⁴ cm⁻¹) at 0.90 eV, which is 0.04 eV above the band gap of 0.86 eV, and 10 per μm at 0.90 eV. At 589 nm (2.10 eV) it is 72 per μm.", "Up to 8 eV, the mean ε₂, smoothed by 0.1 eV, has peaks of 44 at 1.3 eV and 7.7 at 5.4 eV.", "With the ions held, the mean permittivity is 26.76 in the static limit, for a long-wave index of 5.17 and a birefringence of 1.033. At 589 nm the mean refractive index is 2.51 (2.01 nearly perpendicular to the bc plane, 2.26 along b and 3.29 at 5° from c), with a birefringence of 1.283. That photon's energy lies above the direct gap, so the index there is the real part of a complex one, and can change fast with the wavelength. The mean index doesn't rise from 656 nm to 486, where it is 2.92 and 1.99, so it has no Abbe number.", "Sunlight (AM1.5G) offers 52.1 mA/cm² above the band gap of 0.86 eV, of which a film 500 nm thick on a mirror, with no reflection at its front, absorbs 52.1. With only the radiative loss of a perfect absorber with that gap, the film's efficiency would be 27.6%.", "The shift exceeds the gap that it corrects, so the strength of the absorption near the edge is uncertain. In a magnet one shift for all transitions is crude, and those within an ion's own shell, which colour many such crystals, are missing."]}, "run_times": {"this_property": ["HSE06 single point with band energies, 3 runs (16 atoms, 30 k-points, spin-polarised): from 86 s (bands at 5 k-points) to 1.8 min (bands at 9 k-points) on 16 vCPUs (AMD EPYC), summing to 4.8 min.", "PBEsol+U single point, 2 runs (16 atoms, 15 k-points, spin-polarised): 12 to 20 s each on 4 vCPUs (AMD EPYC).", "PBEsol+U search for the lowest filling of the orbitals (16 atoms, 15 k-points, spin-polarised, light settings): 3.8 min on 4 vCPUs (AMD EPYC).", "r²SCAN single point with independent-particle optics (16 atoms, 144 k-points, 201 bands, k·p interpolation between the k-points, spin-polarised): 2.0 min on 16 vCPUs (AMD EPYC).", "r²SCAN single point with independent-particle optics (16 atoms, 144 k-points, 1 k-point for the optics, 50 empty bands, spin-polarised): 2.3 min on 16 vCPUs (AMD EPYC).", "Together these used 2.7 vCPU-hours."]}}